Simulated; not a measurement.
{"formula": "C18H12N2NiO4", "space_group": "C2/m", "property": "relaxed structure and formation energy", "method": {"name": "r²SCAN+rVV10", "program": "dft", "known_error": "On molecular and organic crystals with hydrogen in our tests, none with a Hubbard U, it put 14 formation energies 0.1 eV per atom below their measured enthalpies, and made volumes 5% too small, on average. Its competing phases and elements may have used any of our builds. Put on one zero, their energies agreed within 0.13 meV per atom in nine of ten, but about one magnetic run in fifty ended in another state."}, "notes": ["The hull is built from a list of measured and predicted phases of these elements, in the same method. Most of those were relaxed by a learned potential and then loosely by DFT, which in a few left the potential's cell as it was.", "In our tests the cohesive energies of 22 transition metals missed by 0.4 eV per atom on average, and a compound carries its elements' errors in proportion.", "The formation energy leaves out zero-point energy, which matters with so much hydrogen.", "An organic compound can lie far above the hull and still keep, since its bonds change only over high barriers.", "The groups are judged by their atoms' distances, and leave out bonds to metals.", "A label such as N1 counts that element's sites, in the structure's order.", "The formation energy is relative to N₂ molecules, H₂ molecules, ferromagnetic fcc Ni, graphite and O₂ molecules.", "Our list of phases has no other structure of this formula, so none was compared.", "Its gap is called direct or indirect in the zone of the magnetic cell, which is twice as large as the crystal's primitive cell and folds its bands.", "Without a U, the gap in r²SCAN+rVV10 of a compound with moments on an open d shell can be several times too narrow.", "r²SCAN+rVV10 can choose the wrong magnetic order, or give one to a crystal that really has none."], "structure": {"cell": {"a": 15.401, "b": 10.169, "c": 11.12, "beta": 115.2}, "sites": [["N", "4i", 0.1209, 0, 0.3369], ["N", "4i", 0.1565, 0, 0.9926], ["H", "4i", 0.3649, 0, 0.5652], ["H", "4i", 0.4672, 0, 0.2612], ["H", "8j", 0.1334, 0.3765, 0.1736], ["H", "8j", 0.1213, 0.2018, 0.3454], ["H", "8j", 0.142, 0.2126, 0.5778], ["H", "8j", 0.1617, 0.202, 0.9862], ["H", "8j", 0.1598, 0.2126, 0.7649], ["Ni", "4i", 0.1324, 0, 0.1594], ["C", "4g", 0, 0.2166, 0], ["C", "4g", 0, 0.3634, 0], ["C", "4i", 0.1432, 0, 0.6006], ["C", "4i", 0.153, 0, 0.7386], ["C", "4i", 0.3048, 0, 0.3017], ["C", "4i", 0.4062, 0, 0.4032], ["C", "4i", 0.4244, 0, 0.5373], ["C", "4i", 0.4817, 0, 0.3657], ["C", "8j", 0.0754, 0.4319, 0.0985], ["C", "8j", 0.1261, 0.1129, 0.4016], ["C", "8j", 0.1371, 0.1174, 0.5317], ["C", "8j", 0.1591, 0.1125, 0.9318], ["C", "8j", 0.1573, 0.1173, 0.8067], ["O", "8j", 0.0522, 0.1613, 0.1081], ["O", "8j", 0.2378, 0.3916, 0.7382]], "relaxed_in": "r²SCAN+rVV10", "before_relaxation": {"source": "a measured one from the Crystallography Open Database", "space_group": "C2/m", "cell": {"a": 16.61, "b": 10.222, "c": 11.237, "beta": 119.22}, "sites": [["N", "4i", 0.135, 0, 0.3431], ["N", "4i", 0.1494, 0, 0.9841], ["H", "4i", 0.3922, 0, 0.5614], ["H", "4i", 0.4544, 0, 0.2795], ["H", "8j", 0.1224, 0.3884, 0.1702], ["H", "8j", 0.1368, 0.1877, 0.3663], ["H", "8j", 0.1514, 0.1922, 0.5773], ["H", "8j", 0.1548, 0.1893, 0.9666], ["H", "8j", 0.1573, 0.196, 0.7664], ["Ni", "4i", 0.1376, 0, 0.1597], ["C", "4g", 0, 0.2166, 0], ["C", "4g", 0, 0.3634, 0], ["C", "4i", 0.1482, 0, 0.6019], ["C", "4i", 0.1537, 0, 0.7378], ["C", "4i", 0.3056, 0, 0.3015], ["C", "4i", 0.4073, 0, 0.4034], ["C", "4i", 0.4355, 0, 0.532], ["C", "4i", 0.4709, 0, 0.3714], ["C", "8j", 0.0728, 0.4332, 0.1012], ["C", "8j", 0.1392, 0.1085, 0.4087], ["C", "8j", 0.1469, 0.1119, 0.5356], ["C", "8j", 0.1533, 0.1107, 0.924], ["C", "8j", 0.1551, 0.1158, 0.8037], ["O", "8j", 0.0599, 0.1616, 0.106], ["O", "8j", 0.2352, 0.3927, 0.7365]]}}, "values": {"formation_energy_eV_per_atom": -0.213, "energy_above_hull_meV_per_atom": 198, "cohesive_energy_eV_per_atom": 5.42, "band_gap_eV": 1.85, "gap_is_direct": true, "least_direct_gap_eV": 1.85, "density_g_per_cm3": 1.6, "volume_Å3_per_atom": 10.65, "magnetic_order": "antiferromagnetic", "kind_of_order_is_decided_in_this_method": true, "net_moment_μB_per_formula_unit": 0.0, "covalent_groups_of_non_metals_per_formula_unit": {"C10H8N2": 1, "C8H4O4": 1}, "dimensions_of_bonding": 3, "is_polar": false, "nearest_neighbours_Å": {"H–C": 1.08, "C–O": 1.26, "N–C": 1.34, "C–C": 1.38, "Ni–O": 1.99}, "neighbours": {"N1 and N2": "2 C at 1.34 Å (118° apart) and 1 Ni at 2.04 to 2.06 Å", "H1, H2, H3, H4, H5, H6 and H7": "1 C at 1.08 to 1.09 Å", "Ni": "4 O (2 at 1.99 and 2 at 2.14 Å) and 2 N at 2.04 and 2.06 Å [NiO₄N₂ octahedron, angles 62 to 111°]", "C1 and C5": "2 O at 1.26 Å (122 to 127° apart) and 1 C at 1.49 Å", "C2, C3, C4 and C6": "3 C at 1.39 to 1.49 Å", "C7, C8, C9, C11 and C13": "1 H at 1.08 to 1.09 Å and 2 C at 1.38 to 1.40 Å (C–C–C 119 to 120°)", "C10 and C12": "1 H at 1.08 Å, 1 N at 1.34 Å and 1 C at 1.38 Å (N–C–C 123°)", "O1 and O2": "1 C at 1.26 Å and 1 Ni at 1.99 to 2.14 Å (C–O–Ni 88 to 135°)"}, "lowest_mixture_of_other_formulas": [{"formula": "C", "share_of_atoms": 0.473}, {"formula": "(NH4)2CO3·H2O", "space_group": "Pnma", "share_of_atoms": 0.23, "formation_energy_eV_per_atom": -0.855, "structure_is_from": "OQMD"}, {"formula": "NH3·H2O", "space_group": "Pbca", "share_of_atoms": 0.189, "formation_energy_eV_per_atom": -0.675}, {"formula": "H2O", "space_group": "R-3", "share_of_atoms": 0.081, "formation_energy_eV_per_atom": -1.067, "structure_is_from": "the Materials Project"}, {"formula": "Ni", "share_of_atoms": 0.027}], "energy_above_that_mixture_meV_per_atom": 198}, "measured": ["Measured at 298 K: a = 16.610 Å, b = 10.222 Å, c = 11.237 Å and β = 119.22° (Yang et al., Acta Crystallographica E, 2003; COD 2203012). The relaxed volume is 5.4% smaller. In the measured cell, the relaxed fractional coordinates put every atom but H within 0.22 Å of its measured place, and every H within 0.48 Å. A measured place of H is often rough, above all where it was found with X-rays, which hardly see H and put it too near the atom that it is bonded to. One C atom's 3 nearest C in the measured crystal lie at a mean of 1.35 Å, and in the relaxed one the same atoms lie at a mean of 1.42 Å. Either the calculation or the measurement may be at fault, since published coordinates are often much less sure than the cell."], "notes_on_the_results": {"notes": ["DFT reaches this structure both by itself and after a learned potential has taken the relaxation's first steps. No distortion of lower symmetry was looked for, except any that an order of spins or orbitals brings, so the crystal may be unstable against one.", "Its volume ends 5% smaller and its cell's a ends 7% shorter than in the measured structure from which it began."]}, "run_times": {"relaxation_and_ground_state": ["The learned potential PET-OMat, first guess at the structure, which DFT may not use (74 atoms): 31 s on 4 vCPUs (AMD EPYC).", "r²SCAN+rVV10 single point, 25 runs: from 8 s (74 atoms, 12 k-points, light settings) to 73 s (148 atoms, 24 k-points, spin-polarised) on 16 vCPUs (AMD EPYC), summing to 9.3 min.", "r²SCAN+rVV10 relaxation, 6 runs (74 atoms, spin-polarised): from 15 s (12 k-points, 2 steps) to 71 s (16 k-points, 11 steps) on 16 vCPUs (AMD EPYC), summing to 3.6 min.", "r²SCAN+rVV10 single point with band energies, 2 runs (148 atoms, 24 k-points, spin-polarised): 1.9 min (bands at 8 k-points) and 4.2 min (bands at 60 k-points) on 16 vCPUs (AMD EPYC).", "Together these used 5.1 vCPU-hours."]}}